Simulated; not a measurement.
{"formula": "BaSnVF6", "space_group": "P1", "property": "relaxed structure and formation energy", "method": {"name": "r²SCAN+U (U = 1 eV on V)", "program": "dft", "known_error": "On oxides and halides with a U in our tests, it missed measured formation enthalpies by 0.03 eV per atom and volumes by 1% on average. Its competing phases and elements may have used any of our builds. Put on one zero, their energies agreed within 0.13 meV per atom in nine of ten, but about one magnetic run in fifty ended in another state."}, "notes": ["A learned potential took the relaxation's first steps, and DFT finished it. No distortion of lower symmetry was looked for, except any that an order of spins or orbitals brings, so the crystal may be unstable against one.", "The values with spin–orbit coupling rest on a further run, with no atom moved and the spins started along c. All the others leave it out.", "The hull is built from a list of measured and predicted phases of these elements, in the same method. Most of those were relaxed by a learned potential and then loosely by DFT, which in a few left the potential's cell as it was.", "The energies of the metals with a U, and of O₂, F₂ and Cl₂, each have a shift that is fitted to measured formation enthalpies.", "In our tests on fluorides of Cr and Co, the method favoured the metal's higher valence by about 0.2 eV per metal atom, which bears on the energy above the hull.", "A label such as F1 counts that element's sites, in the structure's order.", "The formation energy is relative to bcc Ba, grey Sn, V's fitted energy and F₂'s fitted energy.", "Our list of phases has no other structure of this formula, so none was compared.", "In our tests on five chlorides and bromides, the gap in r²SCAN with a U was up to 1.5 eV too narrow. We have tested no fluoride, whose gap may be several eV too narrow.", "r²SCAN+U can choose the wrong magnetic order, or give one to a crystal that really has none."], "caution": "Some of these results are doubtful; see the notes after them.", "values": {"formation_energy_eV_per_atom": -3.162, "energy_above_hull_meV_per_atom": 107, "band_gap_eV": 2.15, "gap_is_direct": false, "least_direct_gap_eV": 2.19, "density_g_per_cm3": 5.08, "volume_Å3_per_atom": 15.28, "magnetic_order": "ferromagnetic", "kind_of_order_is_decided_in_this_method": false, "net_moment_μB_per_formula_unit": 3.0, "formation_energy_with_spin_orbit_eV_per_atom": -3.158, "band_gap_with_spin_orbit_eV": 2.12, "dimensions_of_bonding": 3, "is_polar": true, "nearest_neighbours_Å": {"V–F": 2.03, "Sn–F": 2.15, "Ba–F": 2.61}, "neighbours": {"Ba": "11 F at 2.61 to 3.31 Å [1 more F at 3.82 Å]", "Sn": "5 F at 2.15 to 2.51 Å", "V": "6 F at 2.03 to 2.09 Å [VF₆ octahedron, angles 80 to 102°]", "F1, F3 and F5": "1 V at 2.06 to 2.09 Å, 1 Sn at 2.29 to 2.51 Å and 2 Ba at 2.79 to 3.05 Å", "F2": "1 V at 2.08 Å, 1 Sn at 2.23 Å (V–F–Sn 100°) and 1 Ba at 2.61 Å", "F4": "1 V at 2.08 Å, 1 Sn at 2.15 Å (V–F–Sn 106°) and 2 Ba at 2.72 and 3.31 Å", "F6": "1 V at 2.03 Å and 2 Ba at 2.72 and 2.94 Å"}, "shortest_distances_of_other_pairs_Å": {"Sn–V": 3.3, "Ba–V": 3.49, "Ba–Sn": 3.77}, "lowest_mixture_of_other_formulas": [{"formula": "BaVF5", "space_group": "P2_12_12_1", "share_of_atoms": 0.778, "formation_energy_eV_per_atom": -3.684, "structure_is_by_analogy": true}, {"formula": "SnF2", "space_group": "Pbcn", "share_of_atoms": 0.167, "formation_energy_eV_per_atom": -2.42, "structure_is_from": "our own calculations"}, {"formula": "Sn", "share_of_atoms": 0.056}], "energy_above_that_mixture_meV_per_atom": 107}, "structure": {"cell": {"a": 4.903, "b": 5.563, "c": 5.716, "alpha": 62.81, "beta": 86.71, "gamma": 82.53}, "sites": [["Ba", "1a", 0, 0, 0], ["Sn", "1a", 0.435, 0.3282, 0.3649], ["V", "1a", 0.7036, 0.6848, 0.6215], ["F", "1a", 0.0441, 0.4968, 0.5061], ["F", "1a", 0.3715, 0.9191, 0.689], ["F", "1a", 0.5175, 0.803, 0.2584], ["F", "1a", 0.5447, 0.3201, 0.7278], ["F", "1a", 0.8524, 0.0563, 0.4639], ["F", "1a", 0.892, 0.5441, 0.9751]], "relaxed_in": "r²SCAN+U (U = 1 eV on V)", "before_relaxation": {"source": "a calculated one from the Alexandria database", "space_group": "P1", "cell": {"a": 4.983, "b": 5.729, "c": 5.845, "alpha": 62.89, "beta": 86.66, "gamma": 81.67}, "sites": [["Ba", "1a", 0, 0, 0], ["Sn", "1a", 0.4438, 0.3408, 0.37], ["V", "1a", 0.7079, 0.6971, 0.6182], ["F", "1a", 0.0449, 0.5054, 0.5008], ["F", "1a", 0.3805, 0.9372, 0.6893], ["F", "1a", 0.515, 0.818, 0.2569], ["F", "1a", 0.5554, 0.3332, 0.7332], ["F", "1a", 0.8588, 0.0622, 0.4498], ["F", "1a", 0.9016, 0.5615, 0.9686]]}}, "notes_on_the_results": {"notes": ["The lowest orders that were compared lie within 1 meV per magnetic atom of each other, so in this method the crystal would order only below about 10 K, if at all, unless other pairs of spins couple more strongly.", "Through its 11 F, Ba shares faces with 1 Sn and 2 V, edges with 2 Ba, 2 Sn and 1 V, and corners with 6 Ba, 2 Sn and 3 V. Through its 5 F, Sn shares a face with 1 Ba, edges with 2 Ba and 2 V, and corners with 2 Ba and 1 V. Through its 6 F, V shares faces with 2 Ba, edges with 1 Ba and 2 Sn, and corners with 3 Ba and 1 Sn.", "The SnF₂ in the mixture lies 4 meV per atom below a measured form, which is in space group C2/c (COD 1523455).", "The magnetic order is undecided, since the lowest states are too close to rank with confidence.", "Occupations of the d shells' natural orbitals, out of 1 for each spin, with U = 1 eV on V: V, majority 0.99 × 3, 0.12, 0.11 and minority 0.11, 0.10, 0.04 × 2, 0.03.", "The band gap is indirect, from the zone-boundary point k = (0.5, 0, −0.5) to the zone-boundary point k = (0, 0.5, 0.5). Both edges of the gap belong to the majority spin. The least direct gap within one spin lies at the zone-boundary point k = (0, 0.5, 0.5). Here k is in the reciprocal axes of the conventional cell."]}, "run_times": {"relaxation_and_ground_state": ["The learned potential PET-OMat, first guess at the structure, which DFT may not use (9 atoms): 9 s on 4 vCPUs (AMD EPYC).", "r²SCAN+U single point, 11 runs: from 10 s (9 atoms, 48 k-points, light settings) to 23 s (18 atoms, 24 k-points, spin-polarised, light settings) on 4 vCPUs (AMD EPYC), summing to 2.9 min.", "r²SCAN+U single point, 5 runs (spin-polarised): from 7 s (18 atoms, 32 k-points, light settings) to 33 s (18 atoms, 168 k-points) on 16 vCPUs (AMD EPYC), summing to 86 s.", "r²SCAN+U relaxation (9 atoms, 64 k-points, spin-polarised, 8 steps): 20 s on 16 vCPUs (AMD EPYC).", "r²SCAN+U single point with band energies, 3 runs (9 atoms, 336 k-points, spin-polarised): from 13 s (bands at 30 k-points) to 47 s (bands at 53 k-points) on 16 vCPUs, summing to 98 s.", "r²SCAN+U single point with band energies (9 atoms, 48 k-points, bands at 19 k-points, spin-polarised): 21 s on 4 vCPUs (AMD EPYC).", "r²SCAN+U+SOC single point with band energies (9 atoms, 48 k-points, bands at 19 k-points): 19 s on 16 vCPUs (AMD EPYC).", "Together these used 73 vCPU-minutes."]}}